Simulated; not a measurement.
{"formula": "ZrTi3N4", "space_group": "Cmmm", "property": "band gap", "method": {"name": "HSE06, without phonons or spin–orbit coupling", "program": "dft", "known_error": "In our tests HSE06 closed several narrow gaps, of up to 0.3 eV, and an optical one of 0.75 eV. A zero can also be false where the real crystal has a lower symmetry."}, "notes": ["The calculation keeps the crystal's symmetry, so it could miss a gap that needs orbitals or charges to order, or atoms to pair."], "structure": {"cell": {"a": 6.127, "b": 8.66, "c": 3.066}, "sites": [["Zr", "2a", 0, 0, 0], ["Ti", "2b", 0.5, 0, 0], ["Ti", "4f", 0.25, 0.25, 0.5], ["N", "4h", 0.2618, 0, 0.5], ["N", "4i", 0, 0.2559, 0]], "relaxed_in": "r²SCAN", "starting_structure": "a calculated one from the Alexandria database"}, "values": {"band_gap_eV": 0.0}, "ground_state": {"method": "r²SCAN", "program": "dft", "energy_above_hull_meV_per_atom": 53, "band_gap_eV": 0.0, "magnetic_order": "none"}, "run_times": {"this_property": ["HSE06 single point with band energies (8 atoms, 225 k-points, bands at 9 k-points): 76 s on 16 vCPUs (AMD EPYC).", "HSE06 single point (8 atoms, 225 k-points): 25 s on 16 vCPUs (Intel Xeon).", "Together these used 27 vCPU-minutes."]}}